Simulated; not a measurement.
{"formula": "MgSiO3", "space_group": "Pnma", "property": "point defect", "of": {"defect": "Al on Si's site"}, "method": {"name": "HSE06 supercell at one k-point, with the atoms held where r²SCAN left them after a search in PBEsol, and corrected for its size", "program": "VASP 6.6.1, with our DFT code for the band gap and the permittivities, and pydefect 0.10.1 for the correction", "known_error": "Only two deep acceptors' levels were checked, which were 0.06 and 0.13 eV deeper than measured; it binds localised holes less deeply than our study in r²SCAN, by up to 2 eV in the widest gaps."}, "notes": ["Charges from +1 to −1 were calculated, in a supercell of 80 atoms whose images lie 9.5 Å apart. There, at one mean-value k-point, away from Γ, VASP relaxed nine defect structures with PBEsol, and then, with r²SCAN, the best at each charge that the defect held. A relaxation stops, often at its first step in the second functional, once it is predicted to gain under 4 meV more in the first or 8 meV in the second, and that gain is counted. One that runs out of steps may have up to 50 meV left. The size correction (after Kumagai and Oba) uses a static permittivity of 13 to 24 by axis.", "This Al has no valence electron left to give once the defect's charge is −1, so at +1 the further holes are on the host's atoms. Only the nearest neighbours are listed, so longer bonds may be left out.", "The remaining notes are on the crystal's structure and ground state.", "The measured crystal that matches it was made under high pressure, and may be only metastable at normal pressure.", "A real form can lie above another if it is made at high pressure or temperature. DFT can also misrank two forms, as r²SCAN puts rutile above anatase, and hcp Co above bcc.", "The gap in r²SCAN is typically 20 to 30% too narrow, by our tests."], "caution": "Some of these results are doubtful; see the notes after them.", "structure": {"cell": {"a": 4.933, "b": 6.899, "c": 4.774}, "sites": [["Mg", "4c", 0.0576, 0.25, 0.4849], ["Si", "4a", 0, 0, 0], ["O", "4c", 0.466, 0.25, 0.6034], ["O", "8d", 0.2015, 0.5534, 0.6965]], "relaxed_in": "r²SCAN", "starting_structure": "a measured one from the Crystallography Open Database"}, "values": {"host_band_gap_eV": 7.93, "stable_charges": null, "transition_levels": [{"charges": "+1/0", "above_valence_band_eV": null, "below_conduction_band_eV": null}, {"charges": "0/-1", "above_valence_band_eV": null, "below_conduction_band_eV": null}]}, "ground_state": {"method": "r²SCAN", "program": "our DFT code", "energy_above_hull_meV_per_atom": 201, "magnetic_order": "none"}, "notes_on_the_results": {"notes": ["VASP then ran HSE06 on three of the defect's structures and on the perfect cell, with the atoms held. Those are the states that were stable in r²SCAN or might become so, and the hybrid hasn't tested any other charge. The valence-band top is the perfect cell's highest level, moved by r²SCAN's step from its k-point to the true top, and the gap of 7.9 eV is HSE06's by our DFT code.", "As the Fermi level rises through the gap, the defect's charge seems to go from +1 to 0, then −1. (+1/0) isn't settled: at a charge of 0, the study in r²SCAN, with self-interaction taken out, traps its hole, and the hybrid binds it less than that study does, and by under 0.6 eV if at all, on a structure from that study. The charge of +1 may not be stable at all, since the state at a charge of 0 may lie lower. (0/−1) isn't settled: at a charge of 0, the study in r²SCAN, with self-interaction taken out, traps its hole, and the hybrid binds it less than that study does, and by under 0.6 eV if at all, on a structure from that study. Whatever that state's energy, the charges +1 and −1 cross 0.47 eV above the valence-band top and 7.46 eV below the conduction-band bottom, so the acceptor level is at least that deep.", "Counting from the valence-band top, the study from r²SCAN's energies, in the same gap, has (0/−1) at 1.31 eV. That study's energy at a charge of 0 isn't plain r²SCAN's, whose self-interaction tends to spread a carrier. The trapped hole's energy is taken from its orbital, as calculated in the same structure without that carrier.", "At a charge of −1, it has 6 O at 1.87 Å, where Si had 6 O at 1.79 Å. At a charge of +1, it has 6 O at 1.75 to 1.96 Å, where Si had 6 O at 1.79 Å, and one O atom has moved 0.9 Å off its site, and two O have formed a bond of 1.56 Å.", "At a charge of +1, HSE06 leaves a force of 1.3 eV/Å, net of any in the perfect cell, on an atom, so that state might gain up to some tenths of an eV by relaxing. With self-interaction taken out, the study in r²SCAN traps a hole 1.31 eV from the valence-band top, at a charge of 0. Methods can differ by half an eV or more on such a carrier, even on one structure.", "These further numbers aren't settled. A state at a charge of 0 isn't counted, since a carrier is bound less than in r²SCAN with its self-interaction taken out. If it is counted, then by HSE06's own states, at +1, 0 and −1, (+1/0) lies 0.39 eV above the valence-band top, and (0/−1) lies 0.56 eV above the valence-band top.", "No starting structure put a second hole into the first one's distortion, so a state with two may lie lower than any here, which would deepen its level or add one.", "HSE06 often makes so wide a gap too narrow, by a few tenths of an eV or, in the widest, by over 2 eV, so levels may lie further from one edge or both than is given, and one just inside the true gap may be missed.", "The remaining notes are on the crystal's structure and ground state.", "The crystal lies 201 meV per atom above another structure of this formula, a measured one (COD 1548551) in space group P2_1/c."]}, "run_times": {"this_property": ["Our DFT code, r²SCAN single point (20 atoms, 72 k-points): 11 s on 4 vCPUs (Intel Xeon).", "Our DFT code, HSE06 single point with band energies (20 atoms, 32 k-points, bands at 1 k-point): 34 s on 16 vCPUs (Intel Xeon).", "Our DFT code, r²SCAN single point with band energies (20 atoms, 108 k-points, bands at 4 k-points): 12 s on 4 vCPUs (Intel Xeon).", "Our DFT code, r²SCAN DFPT Γ-point phonons, permittivity and Born charges with their ground state (20 atoms, 72 k-points, further k-points of its own for the field's response): 28 s on 16 vCPUs (AMD EPYC).", "pydefect, finite-size charge corrections, 14 runs: 2 to 3 s each on 4 vCPUs, summing to 30 s.", "Its runs, timed or not, include those on the perfect crystal, and the semilocal search for the defect's structures."]}}